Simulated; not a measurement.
{"formula": "Rb2CoCl5", "space_group": "P2/m", "property": "orbital make-up of the electronic states", "method": {"name": "r²SCAN+U+rVV10 (U = 2.3 eV on Co), with Löwdin's projections of the states", "program": "our DFT code", "known_error": "In our tests on eleven compounds of Cr to Ni, VASP's U, which acts on other orbitals than our DFT code's, gave the d states 1 to 9 points more of the valence edge, in one made the lowest empty state another band's, and moved the d states' centre up by up to 0.4 eV and the anion's p down by up to 0.6 in the five where those were compared, while another choice of orbitals often changes a share by 10 to 60% of itself."}, "notes": ["Our DFT code projects the states on free atoms' orbitals, made orthogonal by Löwdin's method, and our own script averages over energy, so counts and shares are approximate.", "A shell's centre is the mean energy of the middle 80% of its filled states, over all its element's atoms, and its marks are the means around their 10% and 90% points. Its count includes its share of the bonds, so a formally empty shell has one too.", "Energies are from the valence-band top, and states are counted down to −12 eV, or −17 for Rb 4p and Cl 3p. A shell may have gaps between its marks, so its centre is a mean and needn't be a level. Weight in a distant band can pull a mark far out, and the centre too.", "The U lowers the filled states of the shell that it acts on and raises the empty ones, so these figures depend on its size.", "The shares of the highest filled and the lowest empty state are means over any states that are degenerate with them. Those within 0.3 eV can differ, since a flatter band nearby can outweigh that state.", "The rest of the states lies in shells that aren't named, such as most elements' outer s, or in no orbital, as between the atoms. Most metals' empty p shells aren't projected on, so their neighbours' counts and shares take in part of that weight.", "These states are calculated without spin–orbit coupling, which would split Rb 4p.", "The remaining notes are on the crystal's structure and ground state.", "In our tests on five chlorides and bromides, the gap in r²SCAN with a U was up to 1.5 eV too narrow.", "r²SCAN+U+rVV10 can choose the wrong magnetic order, or give one to a crystal that really has none.", "With a U, an order of the d orbitals can distort a crystal far more than it really does."], "caution": "The crystal's structure or ground state is in some doubt; see the notes after the results.", "values": {"filled_shells": {"Rb 4p": {"electrons_per_atom": 6.0, "centre_eV": -8.85, "lower_mark_eV": -8.9, "upper_mark_eV": -8.8}, "Co 3d": {"electrons_per_atom": 7.2, "centre_eV": -3.33, "lower_mark_eV": -5.0, "upper_mark_eV": -0.8}, "Cl 3p": {"electrons_per_atom": 5.6, "centre_eV": -1.63, "lower_mark_eV": -3.6, "upper_mark_eV": -0.5}}, "shares_within_0.3_eV_of_the_valence_band_top_percent": {"Cl 3p": 91, "Co 3d": 8, "the rest": 1}, "shares_within_0.3_eV_of_the_conduction_band_bottom_percent": {"Cl 3p": 71, "Co 3d": 27, "the rest": 2}, "shares_of_the_highest_filled_state_percent": {"Cl 3p": 100}, "shares_of_the_lowest_empty_state_percent": {"Cl 3p": 68, "Co 3d": 30, "the rest": 2}}, "structure": {"cell": {"a": 4.943, "b": 6.808, "c": 6.783, "beta": 90.17}, "sites": [["Rb", "1a", 0, 0, 0], ["Rb", "1f", 0, 0.5, 0.5], ["Co", "1e", 0.5, 0.5, 0], ["Cl", "1b", 0, 0.5, 0], ["Cl", "4o", 0.498, 0.2622, 0.2371]], "relaxed_in": "r²SCAN+U+rVV10 (U = 2.3 eV on Co)", "starting_structure": "a calculated one, made by putting other elements into a structure from the Materials Project or the Crystallography Open Database and relaxing it with the learned potential PET-OMat"}, "ground_state": {"method": "r²SCAN+U+rVV10", "program": "our DFT code", "energy_above_hull_meV_per_atom": 52, "magnetic_order": "antiferromagnetic"}, "notes_on_the_results": {"notes": ["The highest energy at which Rb 4p holds most of the states is −8.70 eV, and the next band begins 3.65 eV above that.", "The remaining notes are on the crystal's structure and ground state.", "The crystal's structure is within 0.1 Å of space group P4/mmm.", "The crystal's relaxation began in space group P4/mmm with 8 atoms in the primitive cell, and didn't keep that symmetry.", "The electrons with a U may settle in several states, and this is the lowest that a search found in this cell."]}, "run_times": {"this_property": ["Our DFT code, r²SCAN+U+rVV10 single point with density of states (16 atoms, 5×5×5 k-mesh, 8×8×8 k-mesh for the density of states, spin-polarised): 2.8 min on 16 vCPUs (Intel Xeon)."]}}